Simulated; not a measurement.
{"formula": "MgV4O10", "space_group": "P-1", "property": "Bader charges", "method": {"name": "r²SCAN+U (U = 1 eV on V), with Bader's analysis of the density", "program": "our DFT code", "known_error": "In our tests on over 100 crystals, our DFT code's and VASP's mean charges of an element differed by 0.01 e in the median, and by about 0.3 e at most, in perchlorates, where our DFT code's match a calculation with all the electrons."}, "notes": ["Sites are numbered by element in the order of the structure's list, and are given only where an element's atoms differ by 0.05 e or more.", "A Bader charge is not an oxidation state: in a salt it's usually smaller, and in an alloy it also counts how the atoms share the space.", "Our own script averages the atoms' charges, and gives any maximum of the density on a bond between two like atoms of a non-metal or metalloid to those atoms.", "The remaining notes are on the crystal's structure and ground state.", "r²SCAN+U can choose the wrong magnetic order, or give one to a crystal that really has none.", "A U can give moments to a compound with one d electron that really has none, as it does the metal SrVO₃, and VO₂, whose ions really pair."], "caution": "The crystal's structure or ground state is in some doubt; see the notes after the results.", "values": {"mean_charges_e": {"Mg": 1.77, "V": 2.27, "O": -1.09}, "charges_of_unlike_sites_e": {"V1": 2.23, "V2": 2.32, "O1": -1.17, "O2": -1.09, "O3": -1.03, "O4": -1.15, "O5": -0.99}, "mean_basin_volumes_Å3": {"Mg": 4.6, "V": 7.3, "O": 14.8}}, "structure": {"cell": {"a": 4.946, "b": 5.268, "c": 7.766, "alpha": 101.8, "beta": 108.23, "gamma": 99.89}, "sites": [["Mg", "1a", 0, 0, 0], ["V", "2i", 0.1553, 0.5965, 0.2072], ["V", "2i", 0.3328, 0.7756, 0.6814], ["O", "2i", 0.057, 0.7481, 0.7789], ["O", "2i", 0.1462, 0.354, 0.9536], ["O", "2i", 0.1866, 0.7742, 0.4499], ["O", "2i", 0.388, 0.9419, 0.1872], ["O", "2i", 0.4772, 0.5123, 0.6943]], "relaxed_in": "r²SCAN+U (U = 1 eV on V)", "starting_structure": "a calculated one from the Materials Project"}, "ground_state": {"method": "r²SCAN+U", "program": "our DFT code", "energy_above_hull_meV_per_atom": 17, "magnetic_order": "ferromagnetic", "kind_of_order_is_decided_in_this_method": false}, "notes_on_the_results": {"notes": ["The remaining notes are on the crystal's structure and ground state.", "Learned potentials relaxed some other structures of this formula and put them higher, and DFT didn't calculate them, so one may still be lower.", "The magnetic order is undecided, since the lowest states are too close to rank with confidence.", "The gap depends on the order: in r²SCAN+U and on the same k-points, another state, with opposed spins and no net moment, has a gap that is 0.22 eV wider."]}, "run_times": {"this_property": ["Our DFT code, r²SCAN+U single point with Bader charges (15 atoms, 320 k-points, spin-polarised): 55 s on 16 vCPUs (AMD EPYC)."]}}